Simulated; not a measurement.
{"formula": "AlTiTaO6", "space_group": "P4_2nm", "property": "Bader charges", "method": {"name": "r²SCAN, with Bader's analysis of the density", "program": "our DFT code", "known_error": "In our tests on over 100 crystals, our DFT code's and VASP's mean charges of an element differed by 0.01 e in the median, and by about 0.3 e at most, in perchlorates, where our DFT code's match a calculation with all the electrons."}, "notes": ["A Bader charge is not an oxidation state: in a salt it's usually smaller, and in an alloy it also counts how the atoms share the space.", "Our own script averages the atoms' charges, and gives any maximum of the density on a bond between two like atoms of a non-metal or metalloid to those atoms.", "The values leave out spin–orbit coupling.", "The remaining notes are on the crystal's structure and ground state.", "The gap in r²SCAN is typically 20 to 30% too narrow, by our tests."], "values": {"mean_charges_e": {"Al": 2.6, "Ti": 2.39, "Ta": 3.06, "O": -1.34}, "mean_basin_volumes_Å3": {"Al": 3.3, "Ti": 6.8, "Ta": 8.9, "O": 12.3}}, "structure": {"cell": {"a": 4.575, "c": 8.867}, "sites": [["Al", "2a", 0, 0, 0], ["Ti", "2a", 0, 0, 0.3311], ["Ta", "2a", 0, 0, 0.6661], ["O", "4c", 0.1918, 0.1918, 0.1624], ["O", "4c", 0.1955, 0.1955, 0.8379], ["O", "4c", 0.2008, 0.2008, 0.4988]], "relaxed_in": "r²SCAN", "starting_structure": "a calculated one from the Materials Project"}, "ground_state": {"method": "r²SCAN", "program": "our DFT code", "energy_above_hull_meV_per_atom": 25, "magnetic_order": "none"}, "run_times": {"this_property": ["Our DFT code, r²SCAN single point with Bader charges (18 atoms, 192 k-points): 22 s on 4 vCPUs (AMD EPYC)."]}}